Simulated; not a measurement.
{"formula": "InSn4S5", "space_group": "I4/m", "property": "Bader charges", "method": {"name": "r²SCAN, with Bader's analysis of the density", "program": "our DFT code", "known_error": "In our tests on over 100 crystals, our DFT code's and VASP's mean charges of an element differed by 0.01 e in the median, and by about 0.3 e at most, in perchlorates, where our DFT code's match a calculation with all the electrons."}, "notes": ["A Bader charge is not an oxidation state: in a salt it's usually smaller, and in an alloy it also counts how the atoms share the space.", "Our own script averages the atoms' charges, and gives any maximum of the density on a bond between two like atoms of a non-metal or metalloid to those atoms.", "Electrons between the atoms, as in an electride, count as an atom's unless the density has a maximum there.", "The values leave out spin–orbit coupling."], "structure": {"cell": {"a": 9.155, "c": 5.769}, "sites": [["In", "2a", 0, 0, 0], ["Sn", "8h", 0.2014, 0.3969, 0], ["S", "2b", 0, 0, 0.5], ["S", "8h", 0.1041, 0.7087, 0]], "relaxed_in": "r²SCAN", "starting_structure": "a calculated one from the Alexandria database"}, "values": {"mean_charges_e": {"In": 1.01, "Sn": 1.06, "S": -1.05}, "mean_basin_volumes_Å3": {"In": 20.1, "Sn": 22.3, "S": 26.5}}, "ground_state": {"method": "r²SCAN", "program": "our DFT code", "energy_above_hull_meV_per_atom": 128, "magnetic_order": "none"}, "run_times": {"this_property": ["Our DFT code, r²SCAN single point with Bader charges (10 atoms, 360 k-points): 19 s on 4 vCPUs (Intel Xeon)."]}}